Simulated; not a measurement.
{"material": "amorphous SiO₂/largely crystalline HfO₂ with an oxide layer of 50% Sm and 50% Sr", "family": "dipole layers between amorphous silica and largely crystalline hafnia", "design": {"dopant": "Sm", "codopant": "Sr", "share": 50}, "added_cations_1e14_per_cm2": {"Sm": 3.63, "Sr": 3.63}, "method": "Learned potentials made this structure. NEP89 quenched the two films, and PET-MAD relaxed them, and then, with every mass set to 25 u, melted the middle of the stack at 5000 K, held it at 3200 K for 4.5 ps, cooled it to 1400 K in 9 ps and then to 100 K, and relaxed it. r²SCAN in our DFT code at 500 eV (PAW, Γ point, dipole correction) then relaxed it for up to 12 steps, towards 0.12 eV/Å. Atoms tagged 0 stayed where the potentials put them, and those tagged 2 moved as one body. The undoped stacks' and crystalline oxides' values were calculated beforehand in our DFT code, with the same PAW files. A threshold shift is the vacuum step of a blank, which is the same stack with a layer of HfO₂, less this stack's. The learned potential is poor for open 4f shells, so it melted Y in place of Sm, and only the DFT relaxation tells the two apart. There Sm is trivalent, with its 4f electrons held in the core, so their levels are left out of the gap.", "check_against_measurements": "This method missed its check: for six elements, differences between mean shifts were 0.32 V off, where 0.25 was allowed and predicting no change gives 0.44. That supports a large change's direction, and not its size. The other quantities are unchecked. No measured shift was compared for Sm. Measured with Sr alone, in other stacks: the most negative of five caps of unknown dose (Kirsch et al., Applied Physics Letters, 2008), whose shifts were 0.25 to 0.6 V in size (Sivasubramani et al., VLSI Symposium 2007).", "limits": "There is no silicon channel, gate metal or fixed charge, and the layer was put at the interface by hand. The potentials have no explicit long-range electrostatics. PET-MAD's energies favour large dipoles more than r²SCAN's do, so it probably exaggerates differences between layers. The slab's free faces can set its gap. The melt's height is fixed by an assumed volume for each oxide, which the added thickness mostly repeats.", "note": "This is one small glass. Its step scatters from glass to glass by 0.6 to 1.2 V, depending on the layer, so only the mean of many is a prediction. A state's shares are as our DFT code divides it among the atoms, and another division would give other shares.", "caution": "Some of these results are doubtful; see the notes after them.", "zero_of_the_shifts": "The blank only adds HfO₂ to HfO₂, which should shift nothing, yet its vacuum step lies 0.26 ± 0.05 V from that of the stack with no layer, for an unknown cause. So the zero of these shifts is unsure by about that much, and those from the blank were mostly more negative than the measured ones.", "threshold_shift_of_all_cells_V": {"mean": -0.923, "standard_error": 0.067, "cells": 128, "mean_from_the_stack_with_no_layer": -0.659}, "r2SCAN": {"vacuum_step_hafnia_less_silica_eV": -0.644, "slab_gap_eV": 4.387, "highest_filled_state_shares": {"O": 0.95, "Si": 0.0, "Hf": 0.05, "Sm": 0.0, "Sr": 0.0}, "lowest_empty_state_shares": {"O": 0.49, "Si": 0.03, "Hf": 0.4, "Sm": 0.04, "Sr": 0.04}, "threshold_shift_V": -1.051, "largest_force_left_eV_per_angstrom": 0.114, "dopants": {"Sm": {"effective_coordination_number": 5.49, "oxygen_bond_angstrom": 2.34, "share_of_its_oxygens_on_Si": 0.33, "share_of_its_oxygens_on_Hf": 0.71}, "Sr": {"effective_coordination_number": 5.73, "oxygen_bond_angstrom": 2.594, "share_of_its_oxygens_on_Si": 0.33, "share_of_its_oxygens_on_Hf": 0.67}}, "Si_O_Si_bridges": 44, "oxygens_on_one_Si": 8, "O_O_bonds": 0}, "structure_from_the_learned_potentials": {"cell_angstrom": [10.5, 10.5, 29.0], "elements": "O O O O O Si Si O O O O O O O Si O O Si O O O Si Si Si Si O O Si O O O Si O Si O O O O O O O Si O O O Si O Si O O Si Si O O Si O Si O O Si Si O O O Si O Si O O Si O Si O O O O Hf Hf O Hf Hf O O O O O O O O Hf O O Hf Hf O Hf O Hf Hf O O O Hf O Hf Hf O Hf O Hf O O O O Hf O Hf Hf O Hf O Hf O Hf O O O O O O O O O O O O O O O Hf Hf Hf O O O O O O Sm Sm Sr O Sm O Sr O O Sm Sr O O Sr", "tags": "000100001100000111100001011101001111100100100110101111101101001110011110211212212211111222212122211111211222112122121222111211122212112221212112111111111111111111", "positions_angstrom": [[8.595, 2.858, 5.12], [7.49, 2.323, 7.43], [4.572, 2.184, 7.714], [4.507, 8.286, 10.044], [8.938, 7.068, 8.371], [7.246, 3.088, 6.021], [4.482, 1.883, 6.125], [7.182, 4.684, 6.303], [8.124, 3.509, 12.048], [5.49, 2.964, 10.054], [0.291, 10.341, 7.784], [3.583, 8.041, 5.668], [9.866, 8.601, 6.078], [5.073, 6.066, 6.232], [10.054, 2.414, 5.722], [10.269, 4.668, 11.452], [2.079, 5.757, 11.998], [4.545, 1.843, 9.274], [4.723, 0.258, 9.434], [5.875, 2.416, 5.441], [7.478, 7.368, 6.27], [3.532, 6.531, 6.272], [8.811, 2.454, 8.352], [5.81, 8.193, 11.029], [6.568, 6.095, 6.806], [8.808, 3.672, 9.389], [2.665, 8.609, 12.885], [4.983, 3.594, 13.815], [2.935, 6.519, 7.792], [3.518, 4.89, 9.801], [10.207, 0.818, 5.384], [3.209, 9.513, 6.256], [5.676, 6.929, 12.016], [9.897, 8.797, 11.598], [0.472, 9.801, 12.304], [2.464, 0.741, 12.862], [9.001, 1.143, 9.271], [2.65, 5.409, 5.458], [6.499, 6.269, 8.428], [4.338, 3.938, 12.267], [4.184, 0.282, 5.88], [2.167, 3.931, 5.999], [1.07, 5.842, 9.54], [8.343, 9.506, 7.897], [10.048, 2.59, 7.332], [7.702, 6.751, 9.396], [6.441, 2.812, 13.754], [9.527, 10.202, 8.794], [8.029, 5.733, 10.627], [0.786, 3.398, 5.296], [4.09, 3.644, 10.677], [2.124, 9.909, 12.053], [9.789, 9.321, 10.09], [2.45, 9.805, 10.454], [0.769, 5.925, 11.154], [2.064, 4.099, 7.634], [3.665, 9.519, 9.4], [4.074, 2.725, 14.768], [1.741, 9.798, 5.66], [8.822, 4.322, 10.844], [8.673, 8.107, 7.102], [3.147, 9.31, 7.858], [10.41, 7.274, 11.513], [5.993, 9.503, 11.967], [7.292, 9.915, 12.87], [3.262, 2.797, 5.594], [2.335, 5.307, 8.704], [7.156, 8.076, 10.129], [7.676, 0.9, 12.315], [7.867, 2.289, 13.116], [8.534, 8.852, 12.503], [0.245, 10.005, 6.194], [3.996, 2.762, 23.814], [4.969, 2.788, 20.098], [3.685, 7.45, 14.907], [1.554, 2.761, 23.874], [9.142, 0.9, 19.709], [2.704, 4.51, 23.448], [9.204, 8.01, 21.86], [1.493, 7.0, 17.946], [0.115, 6.26, 22.35], [9.244, 9.765, 23.81], [4.668, 1.423, 17.858], [2.261, 8.499, 16.847], [7.956, 9.486, 19.31], [7.948, 6.978, 18.838], [10.178, 6.546, 16.905], [9.244, 2.765, 23.812], [6.802, 2.762, 23.867], [2.702, 1.01, 23.447], [6.483, 1.013, 22.049], [4.903, 4.424, 17.863], [7.95, 4.512, 23.441], [0.464, 4.254, 19.497], [1.554, 9.759, 23.873], [0.117, 2.762, 22.344], [9.206, 1.018, 21.856], [8.274, 5.849, 17.11], [1.23, 10.286, 17.41], [2.243, 0.855, 16.064], [0.203, 6.314, 19.874], [7.661, 4.056, 17.627], [2.703, 8.009, 23.45], [5.166, 5.132, 14.335], [1.806, 8.295, 14.794], [5.365, 6.263, 22.34], [6.479, 4.513, 22.05], [7.95, 8.011, 23.442], [2.341, 3.82, 19.303], [4.086, 4.851, 19.66], [3.956, 1.013, 21.862], [0.824, 6.712, 14.329], [6.803, 6.263, 23.865], [3.996, 9.765, 23.819], [6.27, 2.674, 18.194], [3.954, 8.016, 21.863], [9.457, 8.117, 19.715], [7.953, 1.013, 23.439], [1.232, 1.011, 22.058], [0.118, 9.76, 22.343], [8.935, 4.831, 15.334], [0.458, 5.172, 15.538], [10.341, 2.551, 20.213], [5.366, 2.762, 22.341], [7.127, 1.56, 16.687], [10.442, 4.066, 17.654], [9.92, 0.861, 17.711], [1.23, 4.513, 22.062], [1.556, 6.26, 23.88], [3.999, 6.263, 23.816], [10.355, 9.84, 20.332], [6.804, 9.763, 23.868], [0.141, 8.614, 18.2], [5.439, 8.158, 17.705], [9.201, 4.518, 21.857], [3.952, 4.516, 21.86], [9.244, 6.262, 23.821], [7.504, 1.898, 19.488], [1.231, 8.007, 22.061], [4.056, 0.885, 19.694], [5.365, 9.763, 22.344], [6.19, 8.114, 19.43], [5.202, 9.8, 20.16], [6.481, 8.013, 22.051], [3.086, 6.451, 18.961], [3.216, 2.339, 10.149], [2.179, 5.622, 16.583], [6.981, 9.86, 14.432], [0.928, 1.241, 14.303], [4.729, 6.458, 16.515], [7.465, 6.051, 13.636], [0.831, 3.233, 15.21], [9.01, 2.727, 16.385], [9.036, 2.029, 14.204], [8.308, 9.653, 16.465], [6.961, 6.705, 15.976], [2.314, 0.402, 18.955], [3.794, 6.459, 12.963], [5.006, 0.598, 15.518], [5.464, 6.328, 20.203], [0.373, 9.726, 15.314], [2.796, 3.095, 16.863]]}, "structure_after_r2SCAN": {"cell_angstrom": [10.5, 10.5, 29.0], "elements": "O O O O O Si Si O O O O O O O Si O O Si O O O Si Si Si Si O O Si O O O Si O Si O O O O O O O Si O O O Si O Si O O Si Si O O Si O Si O O Si Si O O O Si O Si O O Si O Si O O O O Hf Hf O Hf Hf O O O O O O O O Hf O O Hf Hf O Hf O Hf Hf O O O Hf O Hf Hf O Hf O Hf O O O O Hf O Hf Hf O Hf O Hf O Hf O O O O O O O O O O O O O O O Hf Hf Hf O O O O O O Sm Sm Sr O Sm O Sr O O Sm Sr O O Sr", "tags": "000100001100000111100001011101001111100100100110101111101101001110011110211212212211111222212122211111211222112122121222111211122212112221212112111111111111111111", "positions_angstrom": [[8.595, 2.858, 5.12], [7.49, 2.323, 7.43], [4.572, 2.184, 7.714], [4.462, 8.31, 10.035], [8.938, 7.068, 8.371], [7.246, 3.088, 6.021], [4.482, 1.883, 6.125], [7.182, 4.684, 6.303], [7.965, 3.577, 11.949], [5.485, 2.98, 10.035], [0.291, 10.341, 7.784], [3.583, 8.041, 5.668], [9.866, 8.601, 6.078], [5.073, 6.066, 6.232], [10.054, 2.414, 5.722], [10.194, 4.654, 11.397], [1.991, 5.664, 11.992], [4.535, 1.858, 9.275], [4.715, 0.276, 9.437], [5.875, 2.416, 5.441], [7.478, 7.368, 6.27], [3.532, 6.531, 6.272], [8.811, 2.454, 8.352], [5.81, 8.263, 10.957], [6.568, 6.095, 6.806], [8.75, 3.714, 9.335], [2.701, 8.707, 12.755], [4.99, 3.708, 13.767], [2.935, 6.519, 7.792], [3.526, 4.928, 9.789], [10.207, 0.818, 5.384], [3.209, 9.513, 6.256], [5.728, 6.993, 11.924], [9.888, 8.805, 11.587], [0.473, 9.811, 12.271], [2.482, 0.837, 12.702], [9.016, 1.151, 9.274], [2.65, 5.409, 5.458], [6.499, 6.269, 8.428], [4.34, 4.008, 12.221], [4.184, 0.282, 5.88], [2.167, 3.931, 5.999], [1.054, 5.838, 9.52], [8.343, 9.506, 7.897], [10.048, 2.59, 7.332], [7.685, 6.803, 9.378], [6.351, 2.772, 13.69], [9.527, 10.202, 8.794], [8.007, 5.804, 10.606], [0.786, 3.398, 5.296], [4.093, 3.674, 10.653], [2.111, 9.987, 11.953], [9.797, 9.315, 10.074], [2.381, 9.861, 10.351], [0.711, 5.904, 11.13], [2.064, 4.099, 7.634], [3.644, 9.55, 9.383], [3.99, 2.932, 14.711], [1.741, 9.798, 5.66], [8.738, 4.365, 10.791], [8.673, 8.107, 7.102], [3.147, 9.31, 7.858], [10.363, 7.267, 11.487], [5.978, 9.586, 11.867], [7.259, 9.998, 12.79], [3.262, 2.797, 5.594], [2.335, 5.307, 8.704], [7.138, 8.165, 10.03], [7.678, 0.957, 12.207], [7.789, 2.354, 13.015], [8.501, 8.904, 12.46], [0.245, 10.005, 6.194], [3.974, 3.027, 23.68], [4.907, 3.044, 19.968], [3.688, 7.635, 14.811], [1.533, 3.026, 23.74], [9.131, 1.16, 19.586], [2.682, 4.776, 23.315], [9.182, 8.275, 21.726], [1.506, 7.207, 17.829], [0.094, 6.525, 22.216], [9.223, 10.031, 23.676], [4.581, 1.657, 17.758], [2.27, 8.695, 16.726], [7.929, 9.752, 19.258], [7.964, 7.262, 18.692], [10.192, 6.808, 16.751], [9.222, 3.03, 23.679], [6.781, 3.028, 23.733], [2.681, 1.275, 23.314], [6.462, 1.278, 21.915], [4.813, 4.614, 17.757], [7.928, 4.777, 23.307], [0.323, 4.549, 19.436], [1.532, 10.024, 23.739], [0.095, 3.027, 22.21], [9.185, 1.284, 21.722], [8.305, 6.066, 17.0], [1.18, 10.484, 17.268], [2.258, 1.055, 15.964], [0.205, 6.603, 19.805], [7.469, 4.317, 17.368], [2.681, 8.274, 23.316], [5.278, 5.237, 14.244], [1.814, 8.492, 14.679], [5.343, 6.528, 22.206], [6.458, 4.778, 21.916], [7.929, 8.277, 23.308], [2.218, 4.288, 19.16], [4.059, 5.12, 19.529], [3.934, 1.278, 21.728], [0.83, 6.927, 14.174], [6.782, 6.528, 23.732], [3.975, 10.03, 23.686], [6.197, 2.902, 18.07], [3.933, 8.282, 21.729], [9.465, 8.376, 19.606], [7.931, 1.278, 23.306], [1.21, 1.277, 21.924], [0.097, 10.025, 22.209], [8.919, 5.085, 15.188], [0.426, 5.419, 15.405], [10.358, 2.776, 20.091], [5.344, 3.027, 22.207], [6.996, 1.698, 16.607], [10.197, 4.416, 17.626], [9.898, 1.066, 17.608], [1.208, 4.778, 21.929], [1.534, 6.525, 23.747], [3.977, 6.528, 23.683], [10.346, 10.099, 20.2], [6.782, 10.028, 23.734], [0.174, 8.815, 18.108], [5.6, 8.607, 17.575], [9.179, 4.783, 21.724], [3.93, 4.782, 21.726], [9.223, 6.527, 23.688], [7.548, 2.242, 19.323], [1.21, 8.272, 21.927], [3.982, 1.118, 19.575], [5.343, 10.028, 22.21], [6.207, 8.411, 19.355], [5.167, 10.062, 20.037], [6.459, 8.279, 21.917], [3.257, 6.787, 18.67], [3.203, 2.382, 10.12], [2.134, 5.814, 16.468], [6.891, 9.983, 14.335], [0.918, 1.463, 14.16], [4.726, 6.751, 16.528], [7.486, 6.311, 13.584], [0.766, 3.452, 15.213], [8.938, 2.888, 16.27], [9.001, 2.188, 14.057], [7.931, 9.701, 16.511], [7.058, 7.05, 15.893], [2.254, 0.641, 18.826], [3.773, 6.531, 12.871], [4.881, 0.777, 15.435], [5.468, 6.583, 20.057], [0.425, 9.923, 15.207], [2.742, 3.315, 16.8]]}, "notes_on_the_results": {"known_limit": "Where our DFT code holds a lanthanide's 4f shell in the core, it uses pslibrary's PAW files with an added f projector. That projector was set by agreement with VASP, so a repeat in VASP isn't wholly independent. "}, "run_times": ["melt and quench of 2 cells with the learned potential PET-MAD, 64 runs (162 atoms): 2,085 to 5,682 s each on 4 vCPUs (AMD EPYC, Intel Xeon).", "r²SCAN relaxation in our DFT code, 128 runs (162 atoms): 158 to 825 s each on 16 vCPUs (AMD EPYC, Intel Xeon).", "HSE06 single point in our DFT code, 4 runs (162 atoms): 717 to 1,024 s each on 16 vCPUs (Intel Xeon)."]}